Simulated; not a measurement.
{"formula": "V3GeC", "space_group": "Cmcm", "property": "electron–phonon coupling and superconductivity", "method": {"name": "Harmonic phonons and their coupling to the electrons by linear response in r²SCAN, without spin–orbit coupling, and then the isotropic Eliashberg equations, with an assumed μ* of 0.13, the conventional value (arXiv:cond-mat/9604124), which we take at the phonons' root mean square energy", "program": "dft", "known_error": "In our tests on 39 superconductors it gave 0.3 to 5.5 times the measured transition temperature, and typically 1.3 times, on 20 its λ was typically 1.5 times the value inferred from experiment, and a few metals that hardly superconduct, or don't, got transitions of up to 12 K."}, "notes": ["The mesh of phonons stands for a supercell 12 Å wide. The electrons' smearing of 0.4 eV, with which the phonons were calculated, can hide a weak charge-density wave. For the sums over the Fermi surface, the phonons and their coupling were interpolated onto a much denser mesh.", "In our test, V and two compounds of Ni got three to five times their measured transitions, and other crystals that are rich in V, Cr or Ni may too.", "Our own script gets the gap at 0 K, which is Δ and not 2Δ, from the isotropic transition by Mitrović's fit, the coherence length from that gap, and the penetration depth from λ and the plasma energy, as means over directions for a crystal without defects."], "structure": {"cell": {"a": 3.058, "b": 9.949, "c": 7.819}, "sites": [["V", "4c", 0, 0.0413, 0.25], ["V", "8f", 0, 0.3702, 0.0484], ["Ge", "4c", 0, 0.7438, 0.25], ["C", "4a", 0, 0, 0]], "relaxed_in": "r²SCAN", "starting_structure": "a calculated one from the Materials Project"}, "values": {"electron_phonon_coupling_lambda": 0.46, "lambda_by_the_element_that_moves": {"V": 0.31, "Ge": 0.11, "C": 0.04}, "three_lowest_branches_share_of_lambda_percent": 22, "most_strongly_coupled_share_of_the_zone_that_gives_half_of_lambda_percent": 40, "superconducting_temperature_K": 1.2, "superconducting_temperature_at_other_mu_star_K": {"0.10": 2.2, "0.16": 0.53}, "superconducting_temperature_anisotropic_K": 1.3, "superconducting_temperature_by_mcmillans_formula_K": 1.4, "superconducting_temperature_by_allen_and_dynes_formula_K": 1.4, "superconducting_gap_meV": 0.18, "gap_spread_percent": 63, "london_penetration_depth_nm": 77, "coherence_length_nm": 230, "sommerfeld_coefficient_with_phonon_enhancement_mJ_per_K2_per_mol_of_formula_units": 9.3, "states_of_both_spins_at_fermi_level_per_eV_per_atom": 0.54, "plasma_energy_eV": 3.1, "root_mean_square_fermi_speed_1e6_m_per_s": 0.28, "coupling_weighted_logarithmic_mean_phonon_energy_meV": 25, "coupling_weighted_root_mean_square_phonon_energy_meV": 34, "lambda_times_mean_square_phonon_energy_meV2": 520, "phonon_energy_below_which_half_of_lambda_lies_meV": 27, "highest_phonon_energy_meV": 90}, "ground_state": {"method": "r²SCAN", "program": "dft", "energy_above_hull_meV_per_atom": 0, "magnetic_order": "none"}, "notes_on_the_results": {"notes": ["The anisotropic transition temperature is from equations that let the gap vary over the Fermi surface, and follow the density of states away from the Fermi level. At a quarter of that temperature, the middle 90% of the states at the Fermi level have gaps of 0.12 to 0.24 meV, a spread of 63% of their mean.", "With an eighth of the points on the mesh for the Fermi surface, λ comes out within 1%, and the transition within 0.1 K. The full mesh's density of states is within 3% of the converged one. The phonons' own mesh wasn't refined. At q = (0, 0, 0.5), q = (0, 1, 0.5) and q = (0.5, 0.5, 0) in the reciprocal axes of the cell that is given, where a distortion would double the primitive cell, the phonons are merely interpolated, so an instability there could be missed."]}, "run_times": {"this_property": ["r²SCAN single point, 2 runs (10 atoms): 7 s (96 k-points) and 13 s (800 k-points) on 4 vCPUs.", "r²SCAN relaxation (10 atoms, 324 k-points, 2 steps): 9 s on 4 vCPUs (AMD EPYC 9R45).", "r²SCAN DFPT electron–phonon coupling with its ground state, Boltzmann resistivity and Eliashberg equations (10 atoms, 324 k-points, 12-point q-mesh, 6,144-point fine k- and q-mesh): 3.9 h on 60 vCPUs (Intel Xeon).", "Together these used 233 vCPU-hours."]}}